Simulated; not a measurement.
{"formula": "NiV2O6", "space_group": "Pbcn", "property": "surface energy and band edges", "of": {"face": "(1 0 0)", "termination": "O, with V at 1.13 Å beneath it as cut"}, "method": {"name": "r²SCAN+U (U = 2.4 eV on Ni and 1 eV on V) on a slab, with HSE06 for the band edges that are marked so", "program": "dft", "known_error": "Magnets with a gap are untested, and on ten faces of other crystals ionisation energies were on average 0.8 eV too low in r²SCAN and 0.4 eV off in HSE06, and up to 1.7 and 1.1 too low. No slab in those tests had a U."}, "notes": ["The slab was started in the crystal's magnetic order, and no other was tried at the face.", "The moments are sizes, for each element's outermost atoms, however deep those lie. Each is within a sphere whose radius is about 0.4 of its atom's shortest bond, so a change in that bond at the face changes the value by that alone.", "The cut parts a slightly buckled plane of atoms, and a face that ends in the whole plane can have very different values.", "The cut breaks 15.1 V–O (1.76 Å) bonds per nm², for the two new faces together.", "With a U, the d or f electrons at a face may have several states, and no other was sought.", "The slab is bare and stoichiometric. A learned potential (PET-OMat) chose its cut and starting positions, from which r²SCAN+U relaxed it, with its middle held. A reconstruction may have been missed.", "The remaining notes are on the crystal's structure and ground state.", "In our tests on oxides of divalent Mn or Ni, the gap in r²SCAN with a U was mostly too narrow, by up to 1.8 eV.", "r²SCAN+U can choose the wrong magnetic order, or give one to a crystal that really has none."], "caution": "The crystal's structure or ground state is in some doubt; see the notes after the results.", "structure": {"cell": {"a": 13.381, "b": 5.531, "c": 4.788}, "sites": [["Ni", "4c", 0, 0.1622, 0.25], ["V", "8d", 0.1618, 0.319, 0.7441], ["O", "8d", 0.0829, 0.1254, 0.9004], ["O", "8d", 0.0966, 0.3944, 0.4389], ["O", "8d", 0.2463, 0.367, 0.0913]], "relaxed_in": "r²SCAN+U (U = 2.4 eV on Ni and 1 eV on V)", "starting_structure": "a calculated one from the Materials Cloud three-dimensional crystals database, as copied in the data set Massive Atomic Diversity", "slab": {"atoms": 72, "thickness_A": 26.8, "surface_cell": {"a": 4.79, "b": 5.53, "gamma": 90.0}}}, "values": {"surface_energy_J_per_m2": 1.09, "ionisation_energy_eV": 7.79, "electron_affinity_eV": 5.66, "ionisation_energy_hse06_eV": 8.45, "electron_affinity_hse06_eV": 5.38, "gap_at_face_eV": 2.14, "tensile_surface_stress_averaged_over_directions_N_per_m": -2.7, "outer_atoms_move_out_from_slab_middle_A": {"O": -0.07}, "moment_within_spheres_of_topmost_atoms_μB": {"Ni": 1.66}, "their_moment_within_spheres_in_the_crystal_μB": {"Ni": 1.67}}, "ground_state": {"method": "r²SCAN+U", "program": "dft", "energy_above_hull_meV_per_atom": 7, "magnetic_order": "ferromagnetic", "kind_of_order_is_decided_in_this_method": false}, "notes_on_the_results": {"notes": ["The remaining notes are on the crystal's structure and ground state.", "Another structure of this formula, a measured one (COD 2002496) in space group P-1, lies 7 meV per atom below the crystal.", "The magnetic order is undecided, since the lowest states are too close to rank with confidence."]}, "run_times": {"this_property": ["The learned potential PET-OMat, first guess at the structure, which DFT may not use (36 atoms): 7 s on 4 vCPUs (Intel Xeon).", "The learned potential PET-OMat, screening and relaxations of candidate slabs, 5 runs: from 8 s (at most 96 atoms) to 19 min (at most 200 atoms, 12 faces) on 16 vCPUs, summing to 26 min.", "r²SCAN+U relaxation in a fixed cell (72 atoms, 8 k-points, spin-polarised, cell with vacuum, 7 steps): 6 s on one H100 GPU.", "r²SCAN+U relaxation in a fixed cell, 7 runs (spin-polarised, cell with vacuum): from 49 s (36 atoms, 12 k-points, 6 steps) to 6.0 min (144 atoms, 8 k-points, 6 steps) on 16 vCPUs (AMD EPYC), summing to 25 min.", "r²SCAN+U single point (72 atoms, 10 k-points, spin-polarised, cell with vacuum): 4 s on one H100 GPU.", "r²SCAN+U single point, 2 runs (36 atoms, spin-polarised): 52 s (50 k-points) and 64 s (9 k-points, cell with vacuum) on 4 vCPUs.", "r²SCAN+U single point, 12 runs (spin-polarised): from 17 s (36 atoms, 50 k-points) to 3.3 min (144 atoms, 10 k-points, cell with vacuum) on 16 vCPUs (AMD EPYC), summing to 18 min.", "r²SCAN+U single point with band energies, 5 runs (spin-polarised): from 15 s (36 atoms, 30 k-points, bands at 1 k-point) to 6.2 min (144 atoms, 10 k-points, bands at 18 k-points, cell with vacuum) on 16 vCPUs (AMD EPYC), summing to 20 min.", "HSE06 single point with band energies (36 atoms, 30 k-points, bands at 5 k-points, spin-polarised): 2.7 min on 16 vCPUs (AMD EPYC).", "HSE06 single point, 2 runs (spin-polarised, cell with vacuum): 18 min (36 atoms, 9 k-points) and 64 min (72 atoms, 3 k-points) on 16 vCPUs (AMD EPYC).", "HSE06 single point, 2 runs (108 atoms, 3 k-points, spin-polarised, cell with vacuum): 82 min to 1.8 h each on 32 vCPUs (AMD EPYC).", "Together these used 148 vCPU-hours and 10 s of an H100.", "These runs were for 4 cuts of its faces together."]}}